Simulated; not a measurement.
{"formula": "Ca4Ta6O19", "space_group": "I23", "property": "Raman spectrum", "method": {"name": "harmonic modes at Γ, from force constants, Born charges and Raman tensors by perturbation theory in r²SCAN, with Placzek's formula for a powder's areas at 532 nm and 300 K, off resonance", "program": "The DFT code, with our own scripts for the modes, their symmetries and their areas", "known_error": "In our tests on 40 insulators, half of 110 measured Raman lines were met within 1.4%, and nine in ten within 7%; the line of largest area was the one that is measured strongest in 8 of 10 crystals (whose spectra we took from memory), and no efficiency was set against a measured one."}, "notes": ["Strongest means of largest area. Widths aren't calculated, and a narrow line may stand taller.", "Only a few kinds of bond are examined in naming a mode's motion, so it may also stretch others.", "Polar modes are given at their transverse frequencies, with only the Raman area that is scattered within about 15 cm⁻¹ of those. Their longitudinal and oblique waves scatter at other frequencies, and are left out of the lines, the total and the shares.", "Stability away from Γ wasn't calculated.", "The values leave out spin–orbit coupling.", "The remaining notes are on the crystal's structure and ground state.", "In a wide-gap oxide of Ti, V, Nb, Ta, Mo or W, the gap in r²SCAN is typically 0 to 15% below the measured edge of absorption, by our tests."], "values": {"lines_allowed_by_symmetry": 34, "strongest_line_cm-1": 649, "strongest_line_percent_of_area": 26, "strongest_line_efficiency_1e-9_per_cm_per_sr": 160, "total_efficiency_1e-9_per_cm_per_sr": 640, "lines": [{"frequency_cm-1": 30, "symmetry": "T", "area_percent_of_strongest": null, "kinetic_energy_and_motion": "Ta 95%"}, {"frequency_cm-1": 67, "symmetry": "T", "area_percent_of_strongest": 5, "kinetic_energy_and_motion": "Ta 69%, Ca 21%"}, {"frequency_cm-1": 114, "symmetry": "T", "area_percent_of_strongest": "<1", "kinetic_energy_and_motion": "Ca 56%, Ta 33%"}, {"frequency_cm-1": 122, "symmetry": "T", "area_percent_of_strongest": 1, "kinetic_energy_and_motion": "O 50%, Ca 27%, Ta 24%"}, {"frequency_cm-1": 133, "symmetry": "A", "area_percent_of_strongest": 2, "kinetic_energy_and_motion": "O 92%"}, {"frequency_cm-1": 138, "symmetry": "T", "area_percent_of_strongest": 9, "kinetic_energy_and_motion": "Ta 40%, Ca 31%, O 29%"}, {"frequency_cm-1": 149, "symmetry": "T", "area_percent_of_strongest": 23, "kinetic_energy_and_motion": "Ca 40%, Ta 33%, O 27%"}, {"frequency_cm-1": 158, "symmetry": "E", "area_percent_of_strongest": 51, "kinetic_energy_and_motion": "Ca 95%"}, {"frequency_cm-1": 159, "symmetry": "T", "area_percent_of_strongest": 11, "kinetic_energy_and_motion": "O 57%, Ca 32%"}, {"frequency_cm-1": 168, "symmetry": "A", "area_percent_of_strongest": 2, "kinetic_energy_and_motion": "Ta 79%, O 19%"}, {"frequency_cm-1": 204, "symmetry": "T", "area_percent_of_strongest": 12, "kinetic_energy_and_motion": "Ca 44%, O 42%"}, {"frequency_cm-1": 219, "symmetry": "T", "area_percent_of_strongest": 4, "kinetic_energy_and_motion": "O 61%, Ta 23%, Ca 16%"}, {"frequency_cm-1": 235, "symmetry": "E", "area_percent_of_strongest": "<1", "kinetic_energy_and_motion": "Ta 88%"}, {"frequency_cm-1": 268, "symmetry": "T", "area_percent_of_strongest": "<1", "kinetic_energy_and_motion": "O 78%, Ta 20%"}, {"frequency_cm-1": 289, "symmetry": "A", "area_percent_of_strongest": "<1", "kinetic_energy_and_motion": "Ca 97%"}, {"frequency_cm-1": 296, "symmetry": "T", "area_percent_of_strongest": 6, "kinetic_energy_and_motion": "O 82%, Ta 16%"}, {"frequency_cm-1": 368, "symmetry": "T", "area_percent_of_strongest": 17, "kinetic_energy_and_motion": "O 88%"}, {"frequency_cm-1": 368, "symmetry": "E", "area_percent_of_strongest": "<1", "kinetic_energy_and_motion": "O 99%"}, {"frequency_cm-1": 390, "symmetry": "T", "area_percent_of_strongest": 26, "kinetic_energy_and_motion": "O 93%"}, {"frequency_cm-1": 411, "symmetry": "T", "area_percent_of_strongest": 9, "kinetic_energy_and_motion": "O 92%; stretches Ta–O"}, {"frequency_cm-1": 432, "symmetry": "A", "area_percent_of_strongest": 24, "kinetic_energy_and_motion": "O 88%; stretches Ta–O"}, {"frequency_cm-1": 444, "symmetry": "T", "area_percent_of_strongest": 10, "kinetic_energy_and_motion": "O 92%; stretches Ta–O"}, {"frequency_cm-1": 460, "symmetry": "E", "area_percent_of_strongest": 6, "kinetic_energy_and_motion": "O 96%"}, {"frequency_cm-1": 466, "symmetry": "T", "area_percent_of_strongest": "<1", "kinetic_energy_and_motion": "O 96%; stretches Ta–O"}, {"frequency_cm-1": 471, "symmetry": "T", "area_percent_of_strongest": 2, "kinetic_energy_and_motion": "O 88%; stretches Ta–O"}, {"frequency_cm-1": 547, "symmetry": "T", "area_percent_of_strongest": 4, "kinetic_energy_and_motion": "O 89%; stretches Ta–O"}, {"frequency_cm-1": 557, "symmetry": "A", "area_percent_of_strongest": 34, "kinetic_energy_and_motion": "O 100%; stretches Ta–O"}, {"frequency_cm-1": 567, "symmetry": "T", "area_percent_of_strongest": 1, "kinetic_energy_and_motion": "O 99%; stretches Ta–O"}, {"frequency_cm-1": 591, "symmetry": "T", "area_percent_of_strongest": 1, "kinetic_energy_and_motion": "O 97%; stretches Ta–O"}, {"frequency_cm-1": 601, "symmetry": "E", "area_percent_of_strongest": 16, "kinetic_energy_and_motion": "O 97%; stretches Ta–O"}, {"frequency_cm-1": 607, "symmetry": "T", "area_percent_of_strongest": 4, "kinetic_energy_and_motion": "O 100%; stretches Ta–O"}, {"frequency_cm-1": 649, "symmetry": "A", "area_percent_of_strongest": 100, "kinetic_energy_and_motion": "O 99%; stretches Ta–O"}, {"frequency_cm-1": 817, "symmetry": "T", "area_percent_of_strongest": "<1", "kinetic_energy_and_motion": "O 98%; stretches Ta–O"}, {"frequency_cm-1": 826, "symmetry": "E", "area_percent_of_strongest": 9, "kinetic_energy_and_motion": "O 99%; stretches Ta–O"}], "optical_modes_by_where_symmetry_allows_them": {"Raman": "6A + 6E", "Raman and infrared": "22T"}, "mean_electronic_permittivity": 4.09}, "structure": {"cell": {"a": 9.258}, "sites": [["Ca", "8c", 0.1408, 0.1408, 0.1408], ["Ta", "12e", 0.167, 0.5, 0], ["O", "2a", 0, 0, 0], ["O", "12d", 0.3621, 0, 0], ["O", "24f", 0.0239, 0.2866, 0.3278]], "relaxed_in": "r²SCAN", "starting_structure": "a calculated one from the Alexandria database"}, "ground_state": {"method": "r²SCAN", "program": "dft", "energy_above_hull_meV_per_atom": 117, "magnetic_order": "none"}, "notes_on_the_results": {"notes": ["Its lines under 50 cm⁻¹ aren't counted among the strongest, in the shares or in the efficiencies. They lie close to the laser's own line, and their areas go nearly as the inverse square of an unsure frequency. As calculated, and in percent of the strongest line above 50 cm⁻¹, the area is 6 at 30 cm⁻¹.", "In the vibration at 649 cm⁻¹, with the largest move of an atom taken as 0.1 Å, the first-order changes of length include +0.01 to +0.07 Å for Ta–O (1.95 to 2.01 Å long, and changing most at 2.01) and −0.04 to +0.01 Å for Ca–O (2.26 to 2.45 Å long, and changing most at 2.45).", "For the three strongest lines above 50 cm⁻¹, the sites with at least 15% of the kinetic energy are: O2 (77%) and O3 (21%) in the A line at 649 cm⁻¹; Ca (95%) in the E line at 158 cm⁻¹; O3 (96%) in the A line at 557 cm⁻¹. An element's sites are numbered in the structure's order."]}, "run_times": {"this_property": ["r²SCAN DFPT Γ-point phonons, permittivity and Born charges with their ground state (29 atoms, 3×3×3 k-mesh, further k-points of its own for the field's response): 67 s on 16 vCPUs (AMD EPYC).", "r²SCAN DFPT Raman tensors and χ⁽²⁾ with their ground state (29 atoms, 2×2×2 k-mesh, 3×3×3 k-mesh for the density and further k-points of its own for the field's response): 3.3 min on 16 vCPUs (Intel Xeon).", "Together these used 70 vCPU-minutes."]}}